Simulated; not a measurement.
{"formula": "Ga8BiAs7", "space_group": "F-43m", "property": "Seebeck coefficient against doping and temperature", "of": {"carriers": "electrons"}, "method": {"name": "Boltzmann equation at a constant relaxation time, on r²SCAN's bands with spin–orbit coupling", "program": "The DFT code and BoltzTraP2 26.3.1", "known_error": "In our tests on six undoped semimetals at 300 K, it had the wrong sign in four, and missed the measured coefficients by 9 to 177 μV/K. In later tests with the DFT code on ScAs and WSi₂, whose bands overlap by over 1 eV, it had the right signs, and missed their small coefficients by up to 7 μV/K. In our tests on 18 doped crystals with gaps under 1 eV in r²SCAN, it missed 76 measured coefficients by 24 μV/K in the median, and nine in ten by under 100."}, "notes": ["BoltzTraP2 interpolated the bands from 49 k-points that symmetry leaves distinct, and misses further points near the edges by about 2 meV.", "The undoped values hang on the gap, and the coefficient above all on the assumption that electrons and holes have the same relaxation time.", "Each mass is that of one parabolic band with as many electrons and the same conductivity or Seebeck coefficient. Those are of the electrons alone, and count the undoped crystal's own among them.", "While one sign of carrier conducts, the coefficient depends on how the relaxation time changes with energy, and not on its length. The second set of values has scattering in proportion to the density of states, which in doped crystals missed measurements by more, nearly always falling short, and sometimes had the wrong sign.", "Doping only moves the Fermi level in the static crystal's bands, which is crude at 10²¹ per cm³. Phonon drag and polarons are left out, and whether the crystal can be so doped or so heated isn't calculated.", "The remaining notes are on the crystal's structure and ground state.", "Without spin–orbit coupling, the gap in r²SCAN of a compound of Pb, Bi or Po can be far wider than the real one, as it is in PbTe and Bi₂Te₃.", "With spin–orbit coupling a gap in r²SCAN is usually too narrow, so it needn't be nearer the real one than the gap without."], "caution": "Some of these results are doubtful; see the notes after them.", "values": {"net_doping_per_cm3": [1e+18, 1e+19, 1e+20, 1e+21], "seebeck_coefficient_microvolt_per_K": {"300 K": [-87, -45, null, null], "600 K": [-76, -87, null, null], "900 K": [-69, -114, null, null]}, "seebeck_coefficient_with_scattering_by_density_of_states_microvolt_per_K": {"300 K": [-14, -6, null, null], "600 K": [-35, -13, null, null], "900 K": [-39, -21, null, null]}, "conductivity_over_relaxation_time_1e18_per_ohm_m_s": {"300 K": [0.58, 2.9, null, null], "600 K": [1.1, 2.7, null, null], "900 K": [2.1, 2.9, null, null]}, "undoped_seebeck_coefficient_microvolt_per_K": {"300 K": -63, "600 K": -60, "900 K": -60}, "undoped_seebeck_coefficient_with_scattering_by_density_of_states_microvolt_per_K": {"300 K": -35, "600 K": -40, "900 K": -41}, "undoped_conductivity_over_relaxation_time_1e18_per_ohm_m_s": {"300 K": 0.37, "600 K": 1.0, "900 K": 2.0}, "undoped_carriers_of_each_sign_per_cm3": {"300 K": 5.5e+17, "600 K": 2.4e+18, "900 K": 6.2e+18}, "fermi_level_above_the_conduction_band_bottom_eV": {"300 K": [0.11, 0.29, null, null], "600 K": [0.14, 0.27, null, null], "900 K": [0.18, 0.25, null, null]}, "conductivity_mass_in_electron_masses": {"300 K": [0.056, 0.098, null, null], "600 K": [0.079, 0.1, null, null], "900 K": [0.11, 0.12, null, null]}, "seebeck_mass_in_electron_masses": {"300 K": [0.038, 0.07, null, null], "600 K": [0.055, 0.074, null, null], "900 K": [0.083, 0.1, null, null]}, "highest_power_factor_over_relaxation_time_1e10_W_per_m_K2_s": {"300 K": 0.61, "600 K": 5.2, "900 K": 19}, "doping_at_that_power_factor_per_cm3": {"300 K": 4e+18, "600 K": 5e+19, "900 K": 7e+19}, "seebeck_coefficient_at_that_power_factor_microvolt_per_K": {"300 K": -63, "600 K": -80, "900 K": -136}, "gap_of_these_bands_eV": 0.0}, "structure": {"cell": {"a": 11.507}, "sites": [["Ga", "16e", 0.1312, 0.1312, 0.1312], ["Ga", "16e", 0.6246, 0.6246, 0.6246], ["Bi", "4a", 0, 0, 0], ["As", "4b", 0.5, 0.5, 0.5], ["As", "24g", 0.0001, 0.25, 0.25]], "relaxed_in": "r²SCAN", "starting_structure": "an ordered model of a disordered alloy, made by putting other elements into a structure from the Materials Project or the Crystallography Open Database and relaxing it with the learned potential PET-OMat"}, "ground_state": {"method": "r²SCAN", "program": "dft", "energy_above_hull_meV_per_atom": 37, "magnetic_order": "none"}, "notes_on_the_results": {"notes": ["The undoped crystal's own electrons and holes change the coefficient by 10 μV/K or more up to 10¹⁸ per cm³ at 300 K, up to 10¹⁸ at 600 K and up to 10¹⁹ at 900 K, and the second set's often at heavier doping and lower temperature too. Those values hang on the gap, and on giving electrons and holes the same relaxation time. r²SCAN can close a real gap.", "The bands have next to no gap or overlap, against a gap of 0.22 eV without spin–orbit coupling. A narrow gap or an overlap can change much with the method, and these results with it.", "Within 0.3 eV of their bottom, the conduction bands have minima at Γ (one valley).", "A null Seebeck coefficient at one doping is where the Fermi level would lie over 0.5 eV beyond the gap, which wasn't calculated.", "The highest power factor is sought among the dopings of 10¹⁷ to 10²¹ per cm³ that give the coefficient the carriers' own sign, and leave the Fermi level within 0.5 eV of the gap. At 600 and 900 K it is still rising at one of those limits. At 300 and 600 K its coefficient is under 100 μV/K in size, so the carriers' own conduction of heat would leave a poor thermoelectric."]}, "run_times": {"this_property": ["r²SCAN+SOC single point with band energies, 4 runs (16 atoms, 4×4×4 k-mesh): from 22 s (bands at 7 k-points) to 47 s (bands at 36 k-points) on 16 vCPUs (AMD EPYC), summing to 2.0 min.", "BoltzTraP2, band interpolation and Boltzmann transport (16 atoms, 18 bands, 49 irreducible k-points): 6 s on 4 vCPUs (AMD EPYC).", "BoltzTraP2, band interpolation and search for valleys (16 atoms, 18 bands, 49 irreducible k-points): 5 s on 4 vCPUs (AMD EPYC).", "Together these used 33 vCPU-minutes."]}}